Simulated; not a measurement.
{"case": "As in place of Ge at the interface of GeO₂ on Ge(111)", "method": "The results below are calculated by density functional theory, and not measured. Each follows the name of its functional. The learned potential PET-MAD relaxed 283 starting structures. From its lowest and displacements of the best, r²SCAN in our DFT code (PAW, 500 eV, Gaussian smearing of 0.1 eV) relaxed 36 to 0.02 eV/Å on a shifted 3×3 k-mesh, and gave the listed sites' values on 6×6. The slab has a dipole correction. Its two ends are held, at the distance that PET-MAD's relaxation or else the clean cell gave, unless r²SCAN's stress across it was over 0.3 GPa and so reset that. HSE06, also in our DFT code, ran on the whole cell at r²SCAN's structures. Its value is its difference from r²SCAN on 2×2, added to r²SCAN's. Taking that on 2×2 with another shift instead moves the energies and shifts that are given by up to 0.02 eV. But in this hexagonal cell that mesh is only the first one turned by 60°, so it's a weak check. A site has spin only where a moment is given, but HSE06 also allows it on the others that have no wide gap. Nothing has spin–orbit coupling.", "check_against_measurements": "This method failed its check against measurements: at Si/SiO₂, r²SCAN missed six segregation energies from silicon's interior by 0.46 eV (root mean square), binding all five donors and acceptors 0.4 to 0.5 eV too weakly, and HSE06 did no better. Four energies that involve the oxide's interior put the dopant 2.5 to 4.6 eV too high there, and five potential steps missed measured changes in the band offset, mostly at unknown densities of dopant, by 1.06 eV, against 0.64 eV for guessing no change. No measurement tested the offsets themselves, which site is lowest, or any interface but SiO₂ on Si and on SiC.", "numerical_checks": "In 13 cases at insulators, r²SCAN single points in VASP came within 0.06 eV of our DFT code's for one segregation energy each and any shift, and a finer k-mesh moved those by up to 0.03 eV. A longer search found one lower site for that energy, of N by 0.18 eV, and a form of Se in Si that only a dense sheet can take.", "limits": "This is one ordered interface at 0 K, with one dopant atom in each cell. It has no steps, dislocations, vacancies, clusters or second phases, which can dominate a real sample, and nothing tests whether so much of the dopant would dissolve.", "interface": "Calculated figures here are r²SCAN's, unless another method is named. The slab has 31 Å of Ge(111), at r²SCAN's lattice constant (a = 5.676 Å), under 16 Å of GeO₂. The oxide is one small network of GeO₄ tetrahedra, of about 3.8 g/cm³ on average, which stands in for the glass but repeats with the cell. The middle of its widest cage is about 2.7 Å from the nearest atom. No bond dangles, and hydrogen closes both outer faces. The cell has four Ge atoms that bond both to O and to the semiconductor, with which they are counted. They lie in one plane, and each has one O neighbour. It is from 96 networks that were annealed by switching bonds under a model of springs. Of the denser ones, the learned potential PET-MAD picked and annealed four of low energy, and r²SCAN's energies chose among those. A real interface has many local structures, and this is only one. It was relaxed in r²SCAN with its top free, and its outer atoms at both ends are held from then on. Two dozen coolings of 3 ps with PET-MAD, which began at 700 to 1900 K, all returned to it.", "definitions": "The segregation energy is that of the cell with As on the lowest site found at the interface, less that with it on the lowest found in one side's interior, both in place of Ge. It is negative where the dopant prefers the interface, which reaches from about 4.4 Å under the boundary to 4.0 Å over it. The boundary is the height at which Ge, below, meets GeO₂. The energies in sites count from that lowest site at the interface. Every cell is neutral and has one dopant, so in an interior too the dopants form a sheet. Its carriers can pass to the other side, 1 to 2 nm away, so that reference isn't a bulk crystal's at a set Fermi level. The shift, or potential step, is the rise that the dopant gives to the bands of GeO₂ against those of Ge, from the electrostatic potential at each side's deep atoms. As was also tried in place of O or as an interstitial, with DFT only where the potential put that near the lowest. Sites that replace different atoms are compared at the chemical potentials that the crystals Ge and GeO₂ set, which is the oxygen-poor limit, with silica or germania in the quartz form.", "warnings": ["There is no value at a lower density, so how far the results are from a lone dopant's is untested.", "Some of these results are doubtful; see the notes after them."], "dopant_density_in_1e14_per_cm2": 1.79, "segregation_energy_eV": {"from the interior of Ge": {"r2SCAN": -0.11, "HSE06": -0.08}, "from the interior of GeO₂": {"r2SCAN": null, "HSE06": null}}, "potential_step_eV": {"r2SCAN": -0.65, "HSE06": -0.62}, "lowest_site_at_the_interface": {"relaxed_in": "r2SCAN", "place": "the second atomic layer of Ge", "sort": "in place of Ge", "height_over_the_boundary_A": -1.8, "neighbours": "4 Ge at 2.44 to 2.49 Å", "replaces_atom": 6}, "partition_energy_eV": {"inside GeO₂ less inside Ge": {"r2SCAN": null, "HSE06": null}}, "over_all_sorts_of_site_in_r2SCAN": {"lowest_sort": {"at the interface": "in place of O", "inside Ge": "in place of Ge"}, "segregation_energy_eV": {"from the interior of Ge": -0.15}, "potential_step_eV": -0.07}, "sites": [{"relaxed_in": "r2SCAN", "place": "the interior of Ge", "sort": "in place of Ge", "height_over_the_boundary_A": -14.0, "neighbours": "4 Ge at 2.50 to 2.52 Å", "replaces_atom": 36, "counts_as_the_interface": false, "energy_eV": {"r2SCAN": 0.11, "HSE06": 0.08}}, {"relaxed_in": "r2SCAN", "place": "the sixth atomic layer of Ge", "sort": "in place of Ge", "height_over_the_boundary_A": -8.2, "neighbours": "4 Ge at 2.49 to 2.51 Å", "replaces_atom": 24, "counts_as_the_interface": false, "energy_eV": {"r2SCAN": 0.15}, "raises_the_upper_ends_levels_against_the_lowers_by_eV": {"r2SCAN": -0.21}}, {"relaxed_in": "r2SCAN", "place": "the third atomic layer of Ge", "sort": "in place of Ge", "height_over_the_boundary_A": -4.3, "neighbours": "4 Ge at 2.42 to 2.50 Å", "replaces_atom": 10, "counts_as_the_interface": true, "energy_eV": {"r2SCAN": 0.09}, "potential_step_eV": {"r2SCAN": -0.42}}, {"relaxed_in": "r2SCAN", "place": "the second atomic layer of Ge", "sort": "in place of Ge", "height_over_the_boundary_A": -1.8, "neighbours": "4 Ge at 2.44 to 2.49 Å", "replaces_atom": 6, "counts_as_the_interface": true, "energy_eV": {"r2SCAN": 0.0, "HSE06": 0.0}, "potential_step_eV": {"r2SCAN": -0.65, "HSE06": -0.62}}, {"relaxed_in": "r2SCAN", "place": "the second atomic layer of Ge", "sort": "in place of Ge", "height_over_the_boundary_A": -1.7, "neighbours": "4 Ge at 2.47 to 2.52 Å", "replaces_atom": 5, "counts_as_the_interface": true, "energy_eV": {"r2SCAN": 0.02, "HSE06": 0.03}, "potential_step_eV": {"r2SCAN": -0.65, "HSE06": -0.62}}, {"relaxed_in": "r2SCAN", "place": "the second atomic layer of Ge", "sort": "in place of Ge", "height_over_the_boundary_A": -1.6, "neighbours": "4 Ge at 2.49 to 2.50 Å", "replaces_atom": 7, "counts_as_the_interface": true, "energy_eV": {"r2SCAN": 0.09}, "potential_step_eV": {"r2SCAN": -0.58}}, {"relaxed_in": "r2SCAN", "place": "the second atomic layer of Ge", "sort": "in place of Ge", "height_over_the_boundary_A": -1.4, "neighbours": "4 Ge at 2.50 to 2.58 Å", "replaces_atom": 8, "counts_as_the_interface": true, "energy_eV": {"r2SCAN": 0.12}, "potential_step_eV": {"r2SCAN": -0.5}}, {"relaxed_in": "r2SCAN", "place": "the first atomic layer of Ge", "sort": "in place of Ge", "height_over_the_boundary_A": -0.6, "neighbours": "1 O at 1.82 Å and 3 Ge at 2.49 to 2.63 Å", "replaces_atom": 2, "counts_as_the_interface": true, "energy_eV": {"r2SCAN": 0.66}, "potential_step_eV": {"r2SCAN": -0.21}}, {"relaxed_in": "r2SCAN", "place": "the interface", "sort": "in place of O", "height_over_the_boundary_A": 1.4, "neighbours": "2 Ge at 2.40 to 2.42 Å", "replaces_atom": 138, "moved_off_that_site_A": 0.9, "moment_muB": {"r2SCAN": 1.0}, "counts_as_the_interface": true, "energy_eV": {"r2SCAN": 0.01}, "potential_step_eV": {"r2SCAN": -0.04}}, {"relaxed_in": "r2SCAN", "place": "the interface", "sort": "in place of O", "height_over_the_boundary_A": 1.4, "neighbours": "2 Ge at 2.40 to 2.42 Å", "replaces_atom": 108, "moved_off_that_site_A": 0.9, "moment_muB": {"r2SCAN": 1.0}, "counts_as_the_interface": true, "energy_eV": {"r2SCAN": -0.04, "HSE06": -0.02}, "potential_step_eV": {"r2SCAN": -0.07, "HSE06": -0.1}}, {"relaxed_in": "r2SCAN", "place": "the interior of GeO₂", "sort": "in place of Ge", "height_over_the_boundary_A": 7.1, "neighbours": "4 O at 1.76 to 1.85 Å", "replaces_atom": 91, "moment_muB": {"r2SCAN": 1.0}, "counts_as_the_interface": false, "energy_eV": {"r2SCAN": 2.25}}, {"relaxed_in": "r2SCAN", "place": "the interior of GeO₂", "sort": "in place of O", "height_over_the_boundary_A": 7.8, "neighbours": "2 Ge at 2.38 to 2.39 Å", "replaces_atom": 122, "moved_off_that_site_A": 0.9, "moment_muB": {"r2SCAN": 1.0}, "counts_as_the_interface": false, "energy_eV": {"r2SCAN": 0.45}, "raises_the_upper_ends_levels_against_the_lowers_by_eV": {"r2SCAN": -0.48}}, {"relaxed_in": "r2SCAN", "place": "the interior of GeO₂", "sort": "in place of Ge", "height_over_the_boundary_A": 10.2, "neighbours": "4 O at 1.73 to 1.88 Å", "replaces_atom": 88, "moment_muB": {"r2SCAN": 1.0}, "counts_as_the_interface": false, "energy_eV": {"r2SCAN": 2.16, "HSE06": 2.18}}], "change_in_an_electrons_potential_energy": {"about": "In r²SCAN, with the dopant on that lowest site: the median over the other atoms in slices of 4 Å, against the deep atoms of Ge.", "height_over_the_boundary_A": [-31, -26, -22, -18, -14, -10, -6, -2, 2, 6, 10, 14], "eV": [0.02, 0.01, 0.0, -0.02, -0.06, -0.12, -0.37, -0.58, -0.66, -0.66, -0.65, -0.65]}, "why_null": ["For r²SCAN's segregation energy from GeO₂, HSE06's segregation energy from GeO₂, r²SCAN's partition energy and HSE06's partition energy: such values for the interior of SiO₂ missed measurements by 2.5 eV or more, so the calculated energies in the oxide are given only in sites."], "structures": {"about": "Cartesian positions in Å, both relaxed in r²SCAN. The doped one has the lowest site at the interface, and began from PET-MAD's relaxed structure. Atoms count from 1.", "cell": [[8.0271, 0.0, 0.0], [-4.0135, 6.9517, 0.0], [0.0, 0.0, 63.1254]], "boundary_z": 39.14, "held_atoms": [73, 74, 75, 76, 77, 78, 79, 80, 81, 82, 83, 84, 92, 93, 99, 102, 104, 105, 106, 107, 124, 128, 132, 133, 143], "clean": ["Ge 3.989 6.809 38.329", "Ge 2.090 3.578 38.318", "Ge -1.984 3.490 38.192", "Ge 0.018 6.885 38.303", "Ge 0.041 4.616 37.440", "Ge 4.060 4.595 37.314", "Ge 6.041 1.121 37.573", "Ge 1.992 1.168 37.739", "Ge 0.032 4.603 35.006", "Ge 4.028 4.623 34.913", "Ge 6.031 1.146 35.096", "Ge 2.008 1.149 35.202", "Ge 4.006 2.269 34.249", "Ge 2.009 5.803 34.192", "Ge -1.971 5.813 34.237", "Ge 0.023 2.275 34.252", "Ge 4.017 2.280 31.787", "Ge 2.015 5.793 31.746", "Ge -1.982 5.802 31.778", "Ge 0.021 2.286 31.792", "Ge 4.031 6.937 30.941", "Ge 2.018 3.460 30.967", "Ge 6.032 3.462 30.998", "Ge 0.011 6.940 30.919", "Ge 4.028 6.940 28.489", "Ge 2.018 3.461 28.506", "Ge 6.032 3.463 28.527", "Ge 0.010 6.941 28.473", "Ge 0.008 4.617 27.683", "Ge 4.026 4.619 27.686", "Ge 6.033 1.154 27.678", "Ge 2.015 1.152 27.667", "Ge 0.008 4.620 25.224", "Ge 4.025 4.621 25.227", "Ge 6.031 1.153 25.221", "Ge 2.015 1.151 25.213", "Ge 4.022 2.309 24.398", "Ge 2.015 5.784 24.410", "Ge -1.999 5.783 24.403", "Ge 0.007 2.309 24.393", "Ge 4.021 2.310 21.941", "Ge 2.014 5.785 21.949", "Ge -2.000 5.784 21.945", "Ge 0.006 2.310 21.938", "Ge 4.019 6.944 21.124", "Ge 2.013 3.470 21.123", "Ge 6.025 3.470 21.120", "Ge 0.006 6.944 21.125", "Ge 4.018 6.945 18.666", "Ge 2.012 3.471 18.665", "Ge 6.024 3.471 18.663", "Ge 0.005 6.946 18.667", "Ge 0.003 4.630 17.845", "Ge 4.016 4.630 17.844", "Ge 6.023 1.154 17.846", "Ge 2.010 1.154 17.847", "Ge 0.002 4.631 15.387", "Ge 4.016 4.631 15.387", "Ge 6.023 1.155 15.388", "Ge 2.009 1.155 15.389", "Ge 4.014 2.315 14.568", "Ge 2.008 5.791 14.567", "Ge -2.006 5.791 14.568", "Ge 0.001 2.315 14.569", "Ge 4.014 2.316 12.113", "Ge 2.007 5.792 12.112", "Ge -2.006 5.792 12.112", "Ge 0.001 2.316 12.113", "Ge 4.013 6.951 11.293", "Ge 2.006 3.475 11.294", "Ge 6.019 3.475 11.294", "Ge -0.001 6.951 11.293", "Ge 0.000 0.000 8.849", "Ge 2.007 3.476 8.849", "Ge -2.007 3.476 8.849", "Ge 4.014 0.000 8.849", "Ge 0.000 4.634 8.030", "Ge 4.014 4.634 8.030", "Ge 6.020 1.159 8.030", "Ge 2.007 1.159 8.030", "H 0.000 4.634 6.500", "H 4.014 4.634 6.500", "H 6.020 1.159 6.500", "H 2.007 1.159 6.500", "Ge 0.819 3.302 46.468", "Ge -0.225 0.699 51.177", "Ge 3.051 5.190 41.016", "Ge -2.740 5.657 49.113", "Ge 4.597 0.037 41.580", "Ge 4.655 5.844 46.004", "Ge 6.588 1.130 46.035", "Ge 0.219 2.417 53.758", "Ge 4.401 0.467 53.675", "Ge -0.199 2.610 43.571", "Ge 4.804 0.838 50.462", "Ge 5.526 3.372 41.502", "Ge 3.877 2.659 45.828", "Ge 3.012 3.385 50.022", "Ge 3.092 3.035 55.090", "Ge 2.286 0.831 43.646", "Ge 3.731 4.866 52.711", "Ge -1.474 4.986 54.065", "Ge 0.360 4.909 49.068", "H 1.716 6.843 54.083", "H 3.394 3.187 56.564", "H -2.091 4.352 55.297", "H -0.978 1.735 54.388", "O 2.319 3.895 40.071", "O -2.572 5.091 52.698", "O 0.729 1.682 52.252", "O 3.884 4.625 49.150", "O 1.149 6.408 49.457", "O -0.789 6.742 42.628", "O 0.906 0.185 49.966", "O 1.033 1.671 42.746", "O 4.045 0.384 51.962", "O 5.051 1.705 41.415", "O 0.356 4.739 47.329", "O -0.219 1.980 46.969", "O 1.894 5.946 42.100", "O -1.057 3.610 42.450", "O 4.984 1.532 46.607", "O 1.298 3.554 49.700", "O 4.349 2.134 54.256", "O 3.399 2.016 44.284", "O 6.382 1.605 50.666", "O 2.485 2.900 46.859", "O 1.523 2.299 54.918", "O 4.719 4.168 45.519", "O -2.551 6.874 44.873", "O 3.276 3.492 51.751", "O 3.129 4.636 54.335", "O -0.948 6.601 54.472", "O 4.247 4.433 42.058", "O -2.077 3.918 39.911", "O 6.633 1.586 44.342", "O -1.274 4.900 49.711", "O 3.750 6.506 40.081", "O 3.683 1.842 49.569", "O 0.090 6.415 40.017", "O 0.609 3.620 44.761", "O 3.026 6.309 52.032", "O -0.063 4.128 53.464", "O 2.983 6.380 46.181", "O -2.445 6.084 47.457"], "doped": ["Ge 3.959 6.867 38.361", "Ge 2.018 3.554 38.353", "Ge -1.969 3.465 38.208", "Ge -0.021 6.884 38.349", "Ge 0.017 4.645 37.439", "As 4.022 4.607 37.344", "Ge 5.982 1.105 37.577", "Ge 1.971 1.167 37.750", "Ge 0.014 4.591 35.013", "Ge 4.011 4.618 34.903", "Ge 6.016 1.141 35.110", "Ge 1.993 1.144 35.228", "Ge 3.982 2.257 34.280", "Ge 1.979 5.804 34.218", "Ge -1.986 5.817 34.267", "Ge 0.008 2.264 34.270", "Ge 4.007 2.280 31.811", "Ge 2.006 5.784 31.765", "Ge -1.999 5.791 31.799", "Ge 0.009 2.279 31.807", "Ge 4.019 6.932 30.957", "Ge 2.006 3.453 30.983", "Ge 6.018 3.456 31.013", "Ge -0.004 6.936 30.948", "Ge 4.024 6.929 28.502", "Ge 2.016 3.452 28.520", "Ge 6.031 3.452 28.540", "Ge 0.007 6.931 28.496", "Ge 0.003 4.610 27.699", "Ge 4.023 4.609 27.701", "Ge 6.027 1.144 27.694", "Ge 2.012 1.142 27.686", "Ge 0.013 4.609 25.239", "Ge 4.029 4.609 25.241", "Ge 6.035 1.139 25.235", "Ge 2.019 1.139 25.229", "Ge 4.026 2.297 24.413", "Ge 2.018 5.772 24.422", "Ge -1.995 5.771 24.418", "Ge 0.010 2.297 24.410", "Ge 4.027 2.298 21.955", "Ge 2.021 5.773 21.961", "Ge -1.993 5.773 21.958", "Ge 0.013 2.298 21.953", "Ge 4.024 6.933 21.137", "Ge 2.018 3.459 21.135", "Ge 6.031 3.459 21.135", "Ge 0.012 6.933 21.139", "Ge 4.026 6.935 18.679", "Ge 2.020 3.460 18.678", "Ge 6.032 3.460 18.678", "Ge 0.013 6.935 18.680", "Ge 0.010 4.620 17.859", "Ge 4.024 4.620 17.858", "Ge 6.031 1.144 17.860", "Ge 2.017 1.144 17.860", "Ge 0.009 4.623 15.402", "Ge 4.023 4.623 15.401", "Ge 6.029 1.147 15.402", "Ge 2.016 1.147 15.402", "Ge 4.021 2.307 14.582", "Ge 2.014 5.783 14.582", "Ge -2.000 5.783 14.582", "Ge 0.007 2.307 14.583", "Ge 4.019 2.311 12.127", "Ge 2.012 5.787 12.127", "Ge -2.001 5.787 12.127", "Ge 0.005 2.311 12.128", "Ge 4.017 6.947 11.309", "Ge 2.010 3.471 11.309", "Ge 6.024 3.471 11.309", "Ge 0.003 6.947 11.309", "Ge 0.000 0.000 8.866", "Ge 2.007 3.476 8.866", "Ge -2.007 3.476 8.866", "Ge 4.014 0.000 8.866", "Ge 0.000 4.634 8.046", "Ge 4.014 4.634 8.046", "Ge 6.020 1.159 8.046", "Ge 2.007 1.159 8.046", "H 0.000 4.634 6.516", "H 4.014 4.634 6.516", "H 6.020 1.159 6.516", "H 2.007 1.159 6.516", "Ge 0.803 3.317 46.454", "Ge -0.231 0.702 51.177", "Ge 3.037 5.189 41.041", "Ge -2.747 5.661 49.112", "Ge 4.579 0.027 41.609", "Ge 4.636 5.863 46.007", "Ge 6.572 1.146 46.026", "Ge 0.219 2.417 53.758", "Ge 4.401 0.467 53.675", "Ge -0.213 2.617 43.555", "Ge 4.798 0.841 50.462", "Ge 5.489 3.367 41.509", "Ge 3.863 2.680 45.819", "Ge 3.004 3.389 50.021", "Ge 3.092 3.035 55.090", "Ge 2.271 0.844 43.653", "Ge 3.730 4.866 52.711", "Ge -1.474 4.986 54.065", "Ge 0.353 4.914 49.063", "H 1.716 6.843 54.083", "H 3.394 3.187 56.564", "H -2.091 4.352 55.297", "H -0.978 1.735 54.388", "O 2.316 3.898 40.086", "O -2.573 5.090 52.698", "O 0.727 1.683 52.251", "O 3.877 4.628 49.150", "O 1.143 6.413 49.454", "O -0.798 6.730 42.669", "O 0.899 0.189 49.965", "O 1.024 1.676 42.738", "O 4.041 0.385 51.962", "O 5.018 1.699 41.433", "O 0.344 4.751 47.323", "O -0.235 1.998 46.958", "O 1.885 5.948 42.128", "O -1.062 3.599 42.409", "O 4.968 1.551 46.597", "O 1.291 3.559 49.694", "O 4.349 2.134 54.256", "O 3.382 2.039 44.276", "O 6.376 1.607 50.668", "O 2.469 2.920 46.847", "O 1.523 2.299 54.918", "O 4.705 4.189 45.511", "O -2.584 6.915 44.887", "O 3.269 3.495 51.750", "O 3.129 4.636 54.335", "O -0.948 6.601 54.472", "O 4.224 4.431 42.092", "O -2.200 3.932 39.901", "O 6.614 1.600 44.331", "O -1.280 4.905 49.708", "O 3.738 6.494 40.096", "O 3.676 1.845 49.569", "O 0.062 6.388 40.057", "O 0.586 3.634 44.746", "O 3.024 6.310 52.033", "O -0.063 4.128 53.464", "O 2.962 6.397 46.183", "O -2.459 6.092 47.457"]}, "notes_on_the_results": {"warnings": ["In r²SCAN a site in the third atomic layer of Ge is only 0.09 eV over the interface's lowest and gives a shift of −0.42 eV, so the shift hangs on which is taken.", "The doped cell has a partly filled band. So its step includes the band bending in Ge by any carriers that balance the dopant's charge, and isn't a change in the band offset."]}, "run_times": ["r²SCAN relaxation in our DFT code, 24 runs (145 atoms): 241 to 759 s each on 16 vCPUs (AMD EPYC).", "search of the dopant's sites with the learned potential PET-MAD (145 atoms): 660 s on 16 vCPUs (AMD EPYC).", "r²SCAN relaxation in our DFT code, 22 runs (145 atoms): 341 to 1,837 s each on 32 vCPUs (AMD EPYC).", "r²SCAN single point in our DFT code, 22 runs (2 to 145 atoms): 6 to 542 s each on 16 vCPUs (AMD EPYC).", "run in our DFT code that needed a larger machine, 9 runs (145 atoms): 470 to 1,015 s each on 60 vCPUs (AMD EPYC, Intel Xeon).", "r²SCAN single point in our DFT code, 6 runs (145 atoms): 581 to 1,090 s each on 60 vCPUs (Intel Xeon).", "r²SCAN single point in our DFT code, 9 runs (145 atoms): 284 to 408 s each on 32 vCPUs (AMD EPYC).", "HSE06 single point in our DFT code, 8 runs (145 atoms): 138 to 449 s each on 32 vCPUs (AMD EPYC).", "run in our DFT code that needed a larger machine, 4 runs (145 atoms): 505 to 1,068 s each on 32 vCPUs (AMD EPYC, Intel Xeon).", "HSE06 single point in our DFT code, 5 runs (145 atoms): 194 to 1,242 s each on 60 vCPUs (AMD EPYC, Intel Xeon).", "HSE06 single point in our DFT code, 2 runs (2 to 9 atoms): 15 to 19 s each on 16 vCPUs (AMD EPYC).", "r²SCAN band edges of a bulk crystal in our DFT code, 2 runs (2 atoms): 4 to 6 s each on 16 vCPUs (AMD EPYC).", "HSE06 band edges of a bulk crystal in our DFT code (2 atoms): 6 s on 16 vCPUs (AMD EPYC)."]}